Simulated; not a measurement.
{"material": "amorphous In₅₁Zn₃₇Ga₁₂ oxide", "family": "amorphous oxide semiconductors", "design": {"base": "In", "second": "Ga", "second_percent": 12, "third": "Zn", "third_percent": 37, "fourth": null, "fourth_percent": 0}, "nominal_atomic_percent": {"Ga": 5.18, "In": 22.03, "O": 56.8, "Zn": 15.98}, "method": "The learned potential PET-MAD-S 1.6 cooled 6 melts of about 100 atoms (starting temperature 2700 to 3900 K) at 60 to 260 K/ps, with its pressure corrected to DFT's, to 45% of their starting temperature, and then to 300 K in a few ps. r²SCAN+rVV10 then relaxed each glass's atoms and volume at 0 K. Springs kept the hot anions from pairing. So fast a quench leaves more disorder than a real glass has, and the composition may really crystallise or unmix. VASP then calculated the cells in r²SCAN+rVV10 at one k-point, without spin. A cell counts as relaxed if no force is over 0.15 eV/Å. A learned potential proposes how the ions follow a strain or a field, and directions in which it slides are pinned. That can leave one cell's modulus a fifth too high. The moduli are Voigt's averages, an upper bound. Neighbours are counted within 1.32 times the cation's usual distance to its three nearest anions, and their means are over the cations. The mean bond length averages each kind of bond's median. The formation energy is from the elements' crystals and molecules, whose runs had their own cutoff and k-meshes, with no correction. The electrons' responses are plain r²SCAN's. ε∞ is from our DFT code, by perturbation theory on a 3×3×3 mesh, with the cells as VASP had relaxed them. The ions' part of κ is VASP's, with Born charges from a finite field at one k-point. The spectrum is VASP's, of independent electrons on a 3×3×3 mesh, with the empty bands raised by HSE06's shift. Tauc's line is fitted where α is 30,000 to 200,000 per cm, and no gap is given where it ends well below the cells' lowest transitions. The index is at 633 nm, from our DFT code's ε∞, with that spectrum's dispersion.", "check_against_measurements": {"summary": "Against measurements on dense films and bulk glasses of oxides and oxynitrides, this method's mean error, and its root-mean-square error in a change, were: density 1% low and 5% (45 cases); Young's modulus 18% low and 21% (29 cases); index 1% high and 3% (34 cases); dielectric constant κ 3% low and 37% (76 cases); Tauc gap 13% low and 23% (31 cases, and 1 with no value). Over amorphous materials of all sorts, they were 1% high and 2% for 50 bond lengths, and 1% high and 13% for 53 coordination numbers. No formation energy or thermal conductivity was compared. Those cases had ε∞ from VASP's finite field at one k-point, so the index and κ with our DFT code's ε∞ haven't been compared with measurements.", "properties": {"density": {"bar": "met", "least_change_taken_as_resolved": "12%"}, "Young's modulus": {"bar": "missed, with an error in a change of 21% (23% among films), against a bar of 11% and 64% for predicting no change", "least_change_taken_as_resolved": "26%"}, "refractive index": {"bar": "missed, with an error in a change of 4.1% among films, against a bar of 3.5% and 19% for predicting no change", "least_change_taken_as_resolved": "7%"}, "dielectric constant κ": {"bar": "missed, with an error in a change of 37% (45% among films), against a bar of 15% and 90% for predicting no change", "least_change_taken_as_resolved": "57%"}, "mean bond length": {"bar": "missed, with an error in a change of 2.7% among films, against a bar of 2% and 22% for predicting no change", "least_change_taken_as_resolved": "4%"}, "mean coordination number": {"bar": "missed, with an error in a change of 13% (15% among films), against a bar of 10% and 69% for predicting no change", "least_change_taken_as_resolved": "17%"}}}, "density_g_per_cm3": {"mean": 6.345, "standard_error": 0.048, "cells": 6}, "youngs_modulus_gpa": {"mean": 104.119, "standard_error": 2.357, "cells": 6}, "refractive_index": {"mean": 2.184, "standard_error": 0.008, "cells": 4}, "static_dielectric_constant": {"mean": 15.966, "standard_error": 0.739, "cells": 4}, "mean_coordination": {"mean": 5.008, "standard_error": 0.023, "cells": 6}, "mean_bond_length_angstrom": {"mean": 2.082, "standard_error": 0.003, "cells": 6}, "formation_energy_ev_per_atom": {"mean": -1.727, "standard_error": 0.004, "cells": 6}, "reuss_lower_bound_on_youngs_modulus_gpa": 91.878, "neighbours": {"Ga": {"O": {"number": 4.516, "median_distance_angstrom": 1.885}}, "In": {"O": {"number": 5.669, "median_distance_angstrom": 2.165}}, "O": {"Ga": {"number": 0.409, "median_distance_angstrom": 1.885}, "In": {"number": 2.205, "median_distance_angstrom": 2.165}, "Zn": {"number": 1.193, "median_distance_angstrom": 1.996}}, "Zn": {"O": {"number": 4.25, "median_distance_angstrom": 1.996}}}, "notes_on_the_results": {"remarks": ["1 of the 6 melts showed Bragg peaks at first, and ended amorphous only when cooled again, faster.", "HSE06's highest filled and lowest empty levels at Γ, which may be a defect's, lie 2.26, 2.21, 1.95, 2.23 eV apart in the cells. It puts the six levels on each side of the gap 1.17 eV further apart, on average, than r²SCAN does.", "No Tauc gap is given, since the fitted line ends below the cells' lowest transitions.", "The cells' own indices are 2.162, 2.186, 2.193, 2.196, and those cells' mean density is 6.384 g/cm³."]}, "run_times": ["r²SCAN response to a field in our DFT code, 4 runs (97 to 102 atoms): 26 to 30 s each on one H100."]}